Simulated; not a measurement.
{"formula": "Pd8Zn2Bi", "space_group": "C2/m", "property": "optical response and colour of a metal", "method": {"name": "r²SCAN", "program": "dft", "known_error": "In our tests on 21 metals, its reflectance near 633 nm missed the measured one by 4 percentage points in the median, but by 19 to 28 in copper, TiN and AuAl₂, and in an earlier test by 38 in VN."}, "notes": ["The spectrum is that of independent particles, without local fields or spin–orbit coupling. The free electrons' damping isn't calculated, but taken as 0.1 eV. The transitions between bands are smeared by 0.1 eV, and their lifetimes, which would smooth peaks and dips, are left out.", "A reflectance is a flat surface's at normal incidence, and the colour is that of its mirror reflection in daylight. They and ε are means over polarisations. The film is free-standing and has that mean ε, and the sunlight is AM1.5G. The sphere is far smaller than the wavelength, and a value for a range is a mean over photon energy.", "The lowest plasmon is taken as the first energy at which ε₁ rises through zero with an ε₂ under 2, or under 5 if that zero is sharp."], "values": {"unscreened_plasma_energy_of_free_electrons_eV": 4.11, "least_unscreened_plasma_energy_over_polarisations_eV": 3.38, "polarisation_of_plasmon_and_onset": "in the direction in which the crystal conducts best", "lowest_plasmon_eV": null, "interband_onset_eV": null, "reflectance_percent": {"450 nm": 55, "550 nm": 59, "633 nm": 62, "650 nm": 63}, "permittivity_at_633_nm": {"ε1": -8.0, "ε2": 19}, "interband_ε2": {"0.5 eV": 93, "0.75 eV": 61, "1 eV": 40, "1.25 eV": 30, "1.5 eV": 26, "2 eV": 19, "3 eV": 11, "5 eV": 6.0}, "plasmonic_quality_−ε1/ε2_at_633_nm": 0.41, "colour_CIELAB": {"L*": 82, "a*": 1, "b*": 4, "C*": 4}, "sunlight_absorbed_by_an_opaque_piece_percent": 35, "daylight_through_a_10_nm_film_percent": 25, "width_of_hyperbolic_range_eV": 0.0, "absorption_of_a_small_sphere_in_water_um2_per_um3": {"400 to 700 nm": 19, "700 to 1350 nm": 4.6}, "mean_interband_ε2_from_800_to_2500_nm": 47}, "structure": {"cell": {"a": 13.938, "b": 4.086, "c": 6.26, "beta": 107.18}, "sites": [["Pd", "4i", 0.1019, 0, 0.4726], ["Pd", "4i", 0.1817, 0, 0.9267], ["Pd", "4i", 0.3436, 0, 0.7749], ["Pd", "4i", 0.4566, 0, 0.2729], ["Zn", "4i", 0.2804, 0, 0.3463], ["Bi", "2a", 0, 0, 0]], "relaxed_in": "r²SCAN", "starting_structure": "a calculated one from the Alexandria database"}, "ground_state": {"method": "r²SCAN", "program": "dft", "energy_above_hull_meV_per_atom": 25, "magnetic_order": "none"}, "notes_on_the_results": {"notes": ["The free electrons' plasma energy is 4.11 eV (4.9 at 11° from c, 3.9 at 28° from a and 3.4 along b). The plasmon is given for light polarised in the direction in which the crystal conducts best. That polarisation's ε₁ first rises through zero at 7.85 eV, but with an ε₂ of 3.3 that is too damped to count as a plasmon. With such a loss a zero counts only if its width is under a fifth of its energy, and this one's width is 7.09 eV. That polarisation has no plasmon up to 24 eV.", "For light polarised in the direction in which the crystal conducts best, the ε₂ of the transitions between bands is already over 1 at 0.3 eV, the lowest energy that is looked at, so no onset is given.", "At 633 nm, depending on the polarisation, the reflectance runs from 61 to 64%, a contrast of 2 points by the unrounded values.", "The absorption of a small sphere of it in water has no strong, clear peak between 0.5 and 5 eV, but rises to 73 μm² per μm³ by 5 eV. The sphere's plasmon needs ε₁ near −3.5 and a small ε₂.", "From 7.01 eV to 7.93 eV, ε₁ is negative for one polarisation and positive for another. But to count as hyperbolic it has to be larger in size than ε₂ in both, and no such range is 0.05 eV wide. Within that stretch it comes nearest at 7.56 eV, where ε is −0.22 + 3.6i at 27° from c and 0.22 + 3.5i along b."]}, "run_times": {"this_property": ["r²SCAN single point with independent-particle optics (11 atoms, 392 k-points, 196-point k-mesh for the optics, 185 bands, k·p interpolation between the k-points): 69 s on 16 vCPUs (AMD EPYC)."]}}